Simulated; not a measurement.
{"formula": "CoSi2", "space_group": "Fm-3m", "property": "dilute substitutional solute", "of": {"solute": "Ge"}, "method": {"name": "r²SCAN supercell, relaxed in a fixed cell and corrected for its strain", "program": "dft", "known_error": "In pure non-magnetic metals, plain r²SCAN missed 22 measured heats of solution by 0.13 eV on average and up to 0.5, 32 changes of volume by 0.6 Å³ and up to 3.8, with transition metals' the worst, and 18 bindings with a vacancy by 0.07 eV and up to 0.2, and all three heats at saturation were 0.3 to 0.7 eV too high; no compound was checked."}, "notes": ["One atom of Ge took the place of one of Si or Co in a supercell of 60 atoms that repeats every 9.9 Å, and the atoms were relaxed in the fixed cell. Each of two unlike sites was calculated.", "No site between the atoms was calculated. Each relaxation kept its starting symmetry, so a lower form with less would have been missed. Zero-point motion and the entropy of vibrations are left out."], "values": {"replaces": "Si", "heat_of_solution_from_its_element_eV": 0.53, "chemical_potential_of_the_replaced_atom_for_that_heat_from_its_element_eV": -0.25, "heat_of_solution_at_saturation_eV": 0.53, "change_of_volume_Å3_per_solute_atom": 2.8, "strongest_binding_with_a_neighbouring_vacancy_that_is_not_rare_at_that_chemical_potential_eV": 0.25, "that_vacancy_is_of": "Co"}, "structure": {"cell": {"a": 5.315}, "sites": [["Co", "4a", 0, 0, 0], ["Si", "8c", 0.25, 0.25, 0.25]], "relaxed_in": "r²SCAN", "starting_structure": "a measured one from the Crystallography Open Database"}, "ground_state": {"method": "r²SCAN", "program": "dft", "energy_above_hull_meV_per_atom": 0, "magnetic_order": "none"}, "notes_on_the_results": {"notes": ["Its heat of solution on Si is 0.53 eV, counted from Ge (space group Fd-3m). That is for the growth of the host that favours the solute most, with a chemical potential, counted from the element at 0 K, of −0.25 eV for Si, in equilibrium with solid CoSi from the Materials Project. It would be 1.07 eV on Co, in the growth that favours each. So those differences aren't site preferences. In a growth in which the host is poorest in Si, the Ge prefers the site of Si to that of Co by 1.03 eV. In a growth in which the host is poorest in Co, the Ge prefers the site of Si to that of Co by 0.29 eV. None of the compounds of Ge that were calculated would form first in that growth, so the heat at saturation is the same. The higher that is, the less dissolves.", "Relaxing moves the nearest atoms: 4 Co by 0.03 Å outwards on average; 6 Si by 0.03 Å outwards on average. By the cell's stress and the host's bulk modulus, each atom of Ge would swell the crystal by 2.8 Å³, or 22% of a mean atom's volume. No moment was put on the solute.", "Its binding energy with a vacancy of Co at 2.30 Å is 0.25 eV, so they attract. There the Ge, which is on Si, moves 0.18 Å towards the empty site. With other neighbours it is 0.10 eV for Si at 2.66 Å. Each is counted from the solute and the vacancy in cells of their own, with every cell corrected for its strain. A lone vacancy takes 1.30 eV on Co and 2.09 eV on Si, in the growth for which the heat of solution is given. A kind that takes over 0.3 eV more than the cheapest is rare, and its binding doesn't count."]}, "run_times": {"this_property": ["Choice of a supercell: 4 s on 16 vCPUs (Intel Xeon).", "r²SCAN single point, 11 runs: from 14 s (3 atoms, 3,840 k-points) to 9.5 min (59 atoms, 192 k-points) on 4 vCPUs, summing to 37 min.", "r²SCAN single point, 3 runs (192 k-points): from 53 s (60 atoms) to 4.7 min (59 atoms) on 16 vCPUs, summing to 9.7 min.", "r²SCAN single point (60 atoms, 192 k-points): 5 s on one H100 GPU.", "r²SCAN relaxation in a fixed cell, 4 runs (3×3×3 k-mesh): from 53 s (60 atoms, 5 steps) to 3.0 min (59 atoms, 5 steps) on 4 vCPUs, summing to 6.3 min.", "r²SCAN relaxation in a fixed cell, 6 runs (3×3×3 k-mesh): from 13 s (60 atoms, 4 steps) to 1.8 min (60 atoms, 5 steps) on 16 vCPUs, summing to 5.4 min.", "r²SCAN relaxation in a fixed cell, 2 runs (3×3×3 k-mesh, 4 steps): 3 s (59 atoms) and 4 s (60 atoms) on one H100 GPU.", "Together these used 6.9 vCPU-hours and 13 s of an H100.", "Its runs, timed or not, include those on the perfect crystal, but not any shared ones behind its elements' energies and its competing phases."]}}